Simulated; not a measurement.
{"formula": "Bi4GeTe7", "space_group": "P-3m1", "property": "relaxed structure and ground state", "method": {"name": "revPBE", "program": "dft", "in_general": "The crystal is relaxed with density functional theory in a plane-wave PAW code, using revPBE, a GGA functional, with spin. DFT starts from a learned potential's guess (PET-MAD or PET-OMat) where that lies near the starting structure, and from the starting structure too where the guess goes far. A few collinear magnetic orders are tried wherever a moment survives, and the relaxation keeps the starting symmetry unless such an order lowers it. All this is at 0 K, for perfectly ordered crystals, without zero-point energy, spin–orbit coupling, a Hubbard U or long-range dispersion forces.", "caveats": ["Spin–orbit coupling, which is left out, may narrow or close this gap. In our tests on 266 insulators with bismuth, pooled over methods from PBE and r²SCAN to hybrids and G₀W₀, it took 0.45 eV off the gap in the median, and up to 1.7.", "The real crystal has Ge and Bi partly mixed. This is an ordered model of it."]}, "caution": "Some of these results are doubtful; see the notes after them.", "structure": {"cell": {"a": 4.439, "c": 31.521}, "sites": [["Bi", "2d", "1/3", "2/3", 0.1205], ["Bi", "2d", "1/3", "2/3", 0.4337], ["Ge", "1a", 0, 0, 0], ["Te", "1b", 0, 0, 0.5], ["Te", "2c", 0, 0, 0.1753], ["Te", "2d", "1/3", "2/3", 0.6212], ["Te", "2d", "1/3", "2/3", 0.9468]], "relaxed_in": "revPBE", "starting_structure": "a calculated one from the Materials Project", "before_relaxation": {"space_group": "P-3m1", "cell": {"a": 4.383, "c": 24.914}, "sites": [["Bi", "2d", "1/3", "2/3", 0.1505], ["Bi", "2d", "1/3", "2/3", 0.4173], ["Ge", "1a", 0, 0, 0], ["Te", "1b", 0, 0, 0.5], ["Te", "2c", 0, 0, 0.2199], ["Te", "2d", "1/3", "2/3", 0.652], ["Te", "2d", "1/3", "2/3", 0.9335]]}}, "values": {"volume_Å3_per_atom": 44.82, "density_g_per_cm3": 5.56, "formation_energy_eV_per_atom": -0.228, "band_gap_eV": 0.83, "least_direct_gap_eV": 1.13, "magnetic_order": "none"}, "notes_on_the_results": {"notes": ["Relaxed Bi₄GeTe₇: space group P-3m1, 12 atoms in the primitive cell, 44.82 Å³ per atom, 5.56 g/cm³", "Neighbours: Bi1 and Bi2 have 6 Te at 3.09 to 3.33 Å [BiTe₆ octahedron, angles 84 to 92°]. Ge has 6 Te at 3.06 Å [GeTe₆ octahedron]. Te1 has 6 Bi at 3.31 Å. Te2 and Te3 have 3 Bi at 3.09 Å. Te4 has 3 Ge at 3.06 Å and 3 Bi at 3.33 Å.", "The strongest bonds, judged by their lengths, form layers, and the shortest contact between those is Te–Te at 6.91 Å.", "DFT ends in this structure from a learned potential's guess, which lay near the starting structure.", "Formation energy: −0.228 eV per atom, from rhombohedral Bi (space group R-3m), Ge (space group Fd-3m) and trigonal Te (space group P3_121).", "Magnetism: no moments survive from a start with parallel spins.", "Band gap (revPBE): 0.83 eV, indirect, from a point near k = (0.11, 0.13, 0.39) to A. The least direct gap is 1.13 eV, at a point near k = (0.08, 0, 0.25). Spin–orbit coupling, which is left out, may narrow or close this gap. In our tests on 266 insulators with bismuth, pooled over methods from PBE and r²SCAN to hybrids and G₀W₀, it took 0.45 eV off the gap in the median, and up to 1.7. Here k is in the reciprocal axes of the conventional cell."], "on_the_method": {"caveats": ["Its layers, chains or molecules are all but unbound in this functional, so its volume probably depends on where the relaxation stopped."]}}, "run_times": {"this_calculation": ["revPBE single point (12 atoms, 27 k-points, spin-polarised): 10 s on 4 vCPUs (AMD EPYC).", "revPBE relaxation, 2 runs (12 atoms): 14 s (49 k-points, 2 steps) and 93 s (98 k-points, 14 steps) on 4 vCPUs (AMD EPYC).", "revPBE relaxation (12 atoms, 144 k-points, 4 steps): 13 s on 16 vCPUs (AMD EPYC).", "revPBE single point with band energies, 4 runs (12 atoms, 49 k-points): from 13 s (bands at 15 k-points) to 23 s (bands at 39 k-points) on 4 vCPUs (AMD EPYC), summing to 74 s.", "Together these used 16 vCPU-minutes."]}}